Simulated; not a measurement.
{"step": "Nb(Cp)* → Nb* + (Cp)*", "abbreviations": {"Cp": "cyclopentadienyl, C5H5"}, "face": "NbSi₂(10-12)", "about": "Part of a network of reactions for the thermal atomic layer deposition of NbSi2 on itself. The slab was cut from the crystal at rev-vdW-DF2's lattice (a = 4.810, c = 6.607 Å), and is 7.6 Å thick, with its lowest 52% of atoms held and Si outermost. In rev-vdW-DF2 it had the lowest surface energy, by only 1 to 3%, of 24 endings of 6 low-index faces that aren't polar, each in its smallest cell, at chemical potentials midway between those of the film's equilibria with its two neighbouring solids. In rev-vdW-DF2's tests of this slab with Cl, CO and an adatom, a finer k-mesh than the energies' moved an energy of adsorption by up to 0.006 eV (0.5%), a wider cell (where the site was the same) by 0.01 eV (1.0%), and more held layers by 0.03 eV (2.5%), where the percentages are of those energies' mean size.", "method": "Plane-wave PAW DFT in our DFT code. rev-vdW-DF2 made the structures and vibrations, from starts that learned potentials proposed, and r²SCAN+rVV10, optB88-vdW and RPBE are single points on those structures. optB88-vdW is close kin to rev-vdW-DF2, so their agreement shows little, and RPBE has no dispersion, so it binds large fragments too weakly. A star marks what is adsorbed. Each fragment is alone in its cell on a clean face, where a film that grows is crowded and rough. Energies are electronic, with no zero-point energy unless they say so. The slab is Nb27Si60, with its lowest 45 atoms held, in a cell of 1.53 nm² by 25 Å, with a dipole correction. Its k-mesh is 2×2 shifted for structures and 3×3 shifted for energies, which are extrapolated from a Gaussian smearing of 0.2 eV. Each energy had a search for lower electronic states. rev-vdW-DF2's also tested for a magnet, and the other methods have spin only where it found one. Wavenumbers are with the slab held still, so by the reduced mass the stretch of a bond to one of its atoms is too low, by up to about half where that atom is much the lighter. Reactants and products are each at their lowest found, and apart, from runs that aren't among those timed here. Atoms count as bonded within 1.22 times the sum of their covalent radii plus 0.1 Å, and hollows of different stacking aren't told apart.", "search": "The learned potential PET-MAD began 64 scans, and refined the lowest. Another learned potential climbed from 32 copies of the lowest tops. DFT tried 1 of the lowest paths, and a lower one may exist. Moves between sites and conformers are taken to be faster than the step. One calculator jumped between all these structures, which is the likely cause of any warning on its trajectory's energy.", "known_errors": ["Against 15 barriers of small molecules on Ru, Rh, Ir and NiAl, derived from measurements (three are those of functionals that match molecular beams, one of them RPBE), the mean absolute error was 0.41 eV (46% of the mean size) in rev-vdW-DF2, 0.50 (55%) in r²SCAN+rVV10, 0.35 (39%) in optB88-vdW and 0.16 (18%) in RPBE. On average rev-vdW-DF2 put the 7 from the gas 0.56 eV (77%) too low, the 5 splittings on the surface 0.29 eV (31%) too low and the 3 recombinations 0.28 eV (22%) too high. In rev-vdW-DF2, 29 differences between them of over 0.2 eV (0.87 on average) were 58% off, and 86% had the right sign. So rev-vdW-DF2 missed our pass mark (0.2 eV and 25%, with differences under 50% off and 85% right in sign). RPBE met it. Trends between faces are barely tested. No measured case had a halogen, a precursor or a large ligand, or was on Mo or a silicide.", "In all 26 whole reactions that were checked against tabulated enthalpies (of metal halides, carbonyls and RuO₄), all four methods put the way from the gaseous precursor to the film too far uphill, by a mean 1.6 to 1.9 eV a molecule (47% to 57% of the mean size). Their spread doesn't show this error, and how it's shared among the steps is unknown.", "A random 162 steps were searched again on PET-MAD alone, about three times as hard and from another seed. In rev-vdW-DF2 its top was over 0.1 eV lower (about 14% of a typical barrier) in 24, and that much higher in 11. Only 10 of the lower ones were converged saddles that lead to the products, and those were at most 0.5 eV lower.", "As a test of the program alone, VASP made r²SCAN+rVV10 single points on the same structures for 1099 steps of smaller fragments without spin. Its barriers differed from our DFT code's by a mean 0.004 eV (0.6% of their mean size), and by at most 0.03."], "outcome": "The top is a saddle that was converged on DFT's forces, with a negative curvature along its mode. DFT relaxations from its two sides gave the structures before and after it. Those could stop at 0.05 eV/Å, so either may be a shelf and no true minimum. It's the highest point of a path of several stages, not all of which DFT followed.", "top_above_the_reactants_eV": {"rev-vdW-DF2": 3.1, "r²SCAN+rVV10": 3.33, "optB88-vdW": 2.98, "RPBE": 3.23, "range": "0.35 eV, 11% of their mean size (0.35 eV without RPBE)"}, "reaction_energy_eV": {"rev-vdW-DF2": 2.12, "r²SCAN+rVV10": 1.96, "optB88-vdW": 2.1, "RPBE": 2.32, "range": "0.36 eV, 17% of their mean size (0.16 eV without RPBE)", "signs": "agree"}, "rates": {"about": "By transition-state theory, at kT/h over the highest in free energy of the top and the two sides, with no tunnelling, diffusion or count of equivalent paths. Where two fragments meet, a constant is per site, and is to be multiplied by both coverages. The adsorbate's atoms vibrate harmonically on a rigid slab, with imaginary modes and those under 50 cm⁻¹ raised to that, which understates the entropy of what is loosely bound.", "°C": [200, 300, 400], "forward": {"rev-vdW-DF2_zero_point_change_to_the_top_eV": -0.06, "rev-vdW-DF2_prefactor_over_the_top_at_300_°C_per_s": "4.2e+12", "log10_rate_constant_per_s": {"rev-vdW-DF2": [-19.9, -14.2, -10.1], "r²SCAN+rVV10": [-22.2, -16.1, -11.8], "optB88-vdW": [-18.6, -13.1, -9.2], "RPBE": [-21.2, -15.2, -11.1], "range": [3.6, 3.0, 2.6], "range_without_RPBE": [3.6, 3.0, 2.6]}}, "backward": {"rev-vdW-DF2_zero_point_change_to_the_top_eV": -0.02, "rev-vdW-DF2_prefactor_over_the_top_at_300_°C_per_s": "9.0e+12", "log10_rate_constant_per_s": {"rev-vdW-DF2": [2.7, 4.5, 5.8], "r²SCAN+rVV10": [-1.5, 1.1, 2.9], "optB88-vdW": [3.7, 5.4, 6.5], "RPBE": [3.5, 5.1, 6.3], "range": [5.2, 4.3, 3.6], "range_without_RPBE": [5.2, 4.3, 3.6]}}}, "in_rev-vdW-DF2": {"apart": {"Nb(Cp)*": "Nb to 2 Nb and 5 Si", "Nb*": "Nb to 3 Nb and 6 Si", "(Cp)*": "C to 1 Nb (×2); C to 1 Si"}, "along_the_path": {"before": {"eV_against_the_top_on_the_structures_mesh": -0.58, "parting_Nb1–C4_Å": 2.48, "bonded": "Nb to 3 Nb and 4 Si; C to 1 Si"}, "top": {"eV_against_the_top_on_the_structures_mesh": 0.0, "parting_Nb1–C4_Å": 3.68, "bonded": "Nb to 2 Nb and 4 Si; C to 1 Si"}, "after": {"eV_against_the_top_on_the_structures_mesh": -0.31, "parting_Nb1–C4_Å": 5.47, "bonded": "Nb to 2 Nb and 4 Si; C to 1 Nb (×2); C to 1 Si"}}, "at_the_top": {"bonds_to_the_slab_Å": {"Nb1–Si(s)": [2.52, 2.52, 2.81, 3.07], "Nb1–Nb(s)": [2.67, 2.7], "C10–Si(s)": [2.02]}, "own_bonds_Å": {"C2–C4": 1.38, "C4–C6": 1.44, "C6–C8": 1.37, "C2–C10": 1.46, "C8–C10": 1.48}, "bader_charge_e": -0.0, "bader_charges_e": {"Nb1": 0.53, "C2": -0.06, "C4": -0.06, "C6": -0.03, "C8": -0.09, "C10": -0.5}, "work_function_eV": {"clean": 4.98, "with_it": 4.44}, "d_band_centre_of_the_bonded_atoms_when_clean_eV": 0.6, "largest_move_of_a_slab_atom_Å": 0.63, "wavenumbers_cm-1": "45i 66 84 111 130 156 165 180 273 563 618 703 735 803 806 849 868 896 947 982 1028 1061 1094 1218 1279 1367 1394 1496 3009 3063 3085 3123 3127", "structure_Å": "Nb1 0.00 0.00 0.33; C2 0.31 3.09 2.49; H3 1.28 2.60 2.51; C4 -0.91 2.54 2.83; H5 -1.08 1.53 3.19; C6 -1.94 3.54 2.67; H7 -3.00 3.38 2.84; C8 -1.36 4.71 2.27; H9 -1.84 5.69 2.17; C10 0.09 4.46 2.05; H11 0.82 5.24 2.32; Si(s) 0.68 0.47 -2.36; Nb(s) -1.76 -0.58 -1.60; Nb(s) 1.32 -1.79 -1.21; Si(s) -0.95 2.11 -0.69; Si(s) 2.38 0.63 -0.23; Si(s) -1.04 -2.83 -0.25; Si(s) 0.13 4.57 0.03"}}, "notes_on_the_results": {"doubts": ["Nb* moves an atom of the slab by 0.81 Å, so it doesn't simply lie on the face as that was cut."]}, "run_times": ["a search for a fragment's poses with the learned potential PET-MAD (98 atoms): 866 s on 16 vCPUs (Intel Xeon).", "a search for a step's saddles with the learned potential PET-MAD (98 atoms): 3,207 s on 16 vCPUs (AMD EPYC).", "rev-vdW-DF2 search for a saddle and its ends in our DFT code, with the learned potential PET-MAD choosing the steps, 2 runs (98 atoms): 795 to 1,379 s each on 16 vCPUs (AMD EPYC, Intel Xeon).", "rev-vdW-DF2 relaxation of a slab in our DFT code (87 atoms): 33 s on 16 vCPUs (AMD EPYC).", "rev-vdW-DF2 single point on a slab in our DFT code, with a search for lower electronic states, 3 runs (87 to 98 atoms): 16 to 237 s each on 16 vCPUs (AMD EPYC).", "r²SCAN+rVV10 single point on a slab in our DFT code, with a search for lower electronic states, 2 runs (87 to 98 atoms): 89 to 115 s each on 16 vCPUs (AMD EPYC).", "optB88-vdW single point on a slab in our DFT code, with a search for lower electronic states, 2 runs (87 to 98 atoms): 48 to 86 s each on 16 vCPUs (AMD EPYC, Intel Xeon).", "RPBE single point on a slab in our DFT code, with a search for lower electronic states, 2 runs (87 to 98 atoms): 24 to 103 s each on 16 vCPUs (AMD EPYC, Intel Xeon).", "searches for saddles and their ends with a learned potential, and not DFT (98 atoms): 34 s on one shared H100.", "rev-vdW-DF2 force constants of an adsorbate by finite differences in our DFT code, 2 runs (98 atoms): 512 to 529 s each on 16 vCPUs (AMD EPYC)."]}